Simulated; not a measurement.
{"material": "amorphous SiTiO₄ on Si", "family": "amorphous insulators on silicon, germanium and other cubic channels", "design": {"channel": "Si", "host": "Si", "guest": "Ti", "share": 0.5, "nitrogen": 0}, "what": "one cell of amorphous SiTiO₄", "formula": "Ti18O72Si18", "method": "Quenched from the melt with the learned potential PET-MAD, which also gave the vibrations, and relaxed with its cell in r²SCAN (our DFT code). The gap with vibrations is from one snapshot, so its difference from the gap at rest is noisy. A gap is at Γ. It passes over one filled level for every 20 anions, and up to as many empty ones that are spread over fewer than ten atoms. The optical permittivity is from r²SCAN in VASP.", "check_against_measurements": {"summary": "This method failed its check, against internal photoemission from one group on 12 channels and photoemission from seven groups on silicon. Between channels, a change in the insulator's conduction edge over the channel's valence edge was 0.68 eV off (root mean square), where 0.5 was allowed and predicting no change gives 0.70. A change of insulator was 0.69 eV off for electrons, against 0.64, and 0.87 for holes, against 0.92. Without silica, both were about twice as far off as predicting no change. Against internal photoemission, the conduction edges of insulators other than silica lay 0.5 eV too low on silicon, on average, and 0.5 eV too high on germanium. Barriers for holes were 0.7 eV too high on average, and Al₂O₃'s and HfO₂'s on silicon 0.9 to 2.3 eV too high. Nine of the alloy channels weren't compared, SiGe among them. The channel's gap, which the barrier for electrons subtracts, is unchecked, as are the density, the permittivity and the bonds.", "properties": {}}, "caveats": ["By our own rule, a cell is partly crystallised if its cations' strongest Bragg peak is over half a perfect crystal's. Glassy ones have 0.15 to 0.4 of it, and some lie between.", "The hybrid's gaps of these glasses can miss those of real films by about 2 eV either way. Silica's is 9.9 eV against a measured 8.9 (Afanas'ev and Stesmans, 2000)."], "quench_ps": 13.8, "partly_crystallised": false, "density_g_cm3": 2.256, "optical_permittivity_zz": 2.708, "gap_ev": {"r2scan": 4.262, "hse06": 5.479, "dielectric_dependent_pbe0": 7.51, "dielectric_dependent_pbe0_with_vibrations": 7.221}, "cations": {"Si": {"anions_around": 4.0, "median_bond_angstrom": 1.626}, "Ti": {"anions_around": 4.278, "median_bond_angstrom": 1.817}}, "largest_force_left_ev_angstrom": 0.063, "structure_from_learned_potential": {"lattice_angstrom": [[12.212, 0.0, 0.0], [0.0, 12.212, 0.0], [0.0, 0.0, 12.212]], "sites_fractional": [["Si", 0.5392, 0.172, 0.4263], ["O", 0.7638, 0.7257, 0.9046], ["O", 0.8576, 0.7673, 0.6569], ["Si", 0.9369, 0.321, 0.8003], ["O", 0.8857, 0.0289, 0.3451], ["O", 0.0194, 0.2494, 0.2388], ["O", 0.9311, 0.5568, 0.2876], ["Ti", 0.3378, 0.6664, 0.5058], ["O", 0.5815, 0.29, 0.4699], ["O", 0.1347, 0.4259, 0.3082], ["O", 0.4844, 0.0958, 0.5196], ["O", 0.2352, 0.4246, 0.9219], ["O", 0.2647, 0.2254, 0.5378], ["O", 0.8437, 0.3879, 0.1577], ["Ti", 0.6669, 0.211, 0.0814], ["Si", 0.1885, 0.3158, 0.8592], ["Ti", 0.0396, 0.6611, 0.912], ["O", 0.8628, 0.2091, 0.7978], ["Si", 0.6552, 0.855, 0.1326], ["Ti", 0.4276, 0.2623, 0.2111], ["O", 0.4564, 0.2548, 0.8891], ["Si", 0.3671, 0.1773, 0.9533], ["Ti", 0.808, 0.8973, 0.6045], ["O", 0.05, 0.8858, 0.3934], ["O", 0.612, 0.1024, 0.999], ["O", 0.6034, 0.1445, 0.7659], ["O", 0.6148, 0.3529, 0.7703], ["Ti", 0.0406, 0.5164, 0.3769], ["O", 0.855, 0.4114, 0.8541], ["O", 0.8151, 0.2818, 0.3662], ["O", 0.1682, 0.3497, 0.1179], ["O", 0.0761, 0.0947, 0.4393], ["Si", 0.1962, 0.7515, 0.7128], ["Si", 0.6019, 0.6472, 0.2679], ["O", 0.5585, 0.8978, 0.0519], ["Ti", 0.5476, 0.9865, 0.9341], ["O", 0.9631, 0.3616, 0.6765], ["O", 0.9615, 0.7698, 0.9802], ["O", 0.4813, 0.5972, 0.2558], ["Ti", 0.1191, 0.7817, 0.4748], ["Si", 0.8352, 0.7455, 0.0139], ["O", 0.3779, 0.9362, 0.6101], ["Si", 0.5254, 0.2541, 0.7745], ["Ti", 0.7528, 0.1351, 0.7265], ["Ti", 0.3429, 0.9717, 0.7505], ["Ti", 0.7309, 0.2846, 0.4871], ["O", 0.0543, 0.3097, 0.8624], ["Si", 0.8663, 0.6428, 0.7019], ["O", 0.2452, 0.8651, 0.764], ["O", 0.9868, 0.4212, 0.4749], ["Ti", 0.7067, 0.41, 0.8745], ["Ti", 0.7383, 0.9983, 0.3509], ["Si", 0.3056, 0.2289, 0.6651], ["O", 0.6923, 0.5509, 0.2548], ["Ti", 0.8238, 0.5314, 0.1903], ["O", 0.2897, 0.107, 0.7161], ["O", 0.7871, 0.1651, 0.158], ["O", 0.449, 0.1755, 0.3303], ["O", 0.6573, 0.9203, 0.8533], ["O", 0.4729, 0.9031, 0.7978], ["O", 0.9445, 0.6229, 0.8072], ["O", 0.266, 0.7836, 0.4514], ["O", 0.8358, 0.6311, 0.0823], ["O", 0.3017, 0.0238, 0.4249], ["O", 0.1522, 0.6942, 0.824], ["O", 0.7615, 0.1796, 0.5881], ["O", 0.6477, 0.5412, 0.9156], ["O", 0.2249, 0.2262, 0.2946], ["O", 0.6257, 0.7112, 0.3824], ["O", 0.2746, 0.6669, 0.644], ["Ti", 0.8717, 0.263, 0.2321], ["O", 0.9131, 0.5668, 0.6053], ["O", 0.5774, 0.7186, 0.8038], ["O", 0.6722, 0.9382, 0.2351], ["O", 0.0867, 0.565, 0.0173], ["O", 0.6564, 0.1168, 0.388], ["O", 0.1033, 0.7883, 0.6231], ["O", 0.3962, 0.051, 0.9136], ["O", 0.6938, 0.3198, 0.9859], ["O", 0.289, 0.5504, 0.1614], ["O", 0.4904, 0.9024, 0.4299], ["O", 0.7935, 0.9955, 0.7122], ["O", 0.2426, 0.2093, 0.9188], ["O", 0.7271, 0.8999, 0.4647], ["O", 0.6174, 0.735, 0.1707], ["O", 0.6343, 0.8476, 0.64], ["Si", 0.5892, 0.8455, 0.7661], ["Si", 0.6799, 0.6457, 0.8426], ["O", 0.393, 0.3978, 0.2592], ["O", 0.7439, 0.5995, 0.7345], ["O", 0.5696, 0.2717, 0.1745], ["O", 0.9258, 0.9648, 0.5437], ["Si", 0.9855, 0.9969, 0.429], ["O", 0.7846, 0.403, 0.5572], ["Si", 0.41, 0.9879, 0.494], ["Si", 0.1361, 0.3111, 0.2405], ["Ti", 0.2163, 0.1444, 0.4233], ["Si", 0.9108, 0.4367, 0.5814], ["O", 0.476, 0.7053, 0.5373], ["O", 0.3263, 0.5643, 0.392], ["O", 0.7767, 0.8444, 0.0789], ["O", 0.0895, 0.644, 0.4341], ["Si", 0.3683, 0.5288, 0.2688], ["O", 0.3782, 0.1979, 0.0841], ["O", 0.229, 0.3144, 0.7322], ["Ti", 0.5795, 0.8013, 0.4906], ["Ti", 0.2017, 0.4803, 0.0574], ["O", 0.4343, 0.2638, 0.6777]]}, "structure_after_r2scan": {"lattice_angstrom": [[12.141, 0.062, -0.344], [0.062, 12.547, -0.226], [-0.344, -0.226, 12.188]], "sites_fractional": [["Si", 0.5377, 0.1664, 0.4192], ["O", 0.7664, 0.7205, 0.9099], ["O", 0.8577, 0.7679, 0.6607], ["Si", 0.9328, 0.3271, 0.8018], ["O", 0.8771, 0.0087, 0.3454], ["O", 0.0133, 0.2613, 0.2402], ["O", 0.9462, 0.5616, 0.2979], ["Ti", 0.3374, 0.6674, 0.5119], ["O", 0.5793, 0.2831, 0.4648], ["O", 0.1432, 0.4204, 0.3236], ["O", 0.4841, 0.0969, 0.511], ["O", 0.2394, 0.417, 0.9288], ["O", 0.2478, 0.2196, 0.5348], ["O", 0.837, 0.3992, 0.1625], ["Ti", 0.6647, 0.217, 0.0722], ["Si", 0.1881, 0.3132, 0.8596], ["Ti", 0.0475, 0.6699, 0.9141], ["O", 0.8625, 0.2163, 0.7947], ["Si", 0.6523, 0.8441, 0.1338], ["Ti", 0.4414, 0.2659, 0.2068], ["O", 0.458, 0.2502, 0.8803], ["Si", 0.3728, 0.1772, 0.9447], ["Ti", 0.8112, 0.8973, 0.6096], ["O", 0.0415, 0.8684, 0.3963], ["O", 0.6114, 0.1011, 0.9962], ["O", 0.6065, 0.1519, 0.753], ["O", 0.6056, 0.3558, 0.7661], ["Ti", 0.0505, 0.5099, 0.3923], ["O", 0.8496, 0.4124, 0.859], ["O", 0.8086, 0.2751, 0.3608], ["O", 0.1595, 0.3545, 0.1239], ["O", 0.0695, 0.0775, 0.4347], ["Si", 0.2011, 0.7595, 0.7191], ["Si", 0.6025, 0.649, 0.2673], ["O", 0.5602, 0.892, 0.0469], ["Ti", 0.5515, 0.9814, 0.9344], ["O", 0.9554, 0.3708, 0.6817], ["O", 0.9648, 0.7667, 0.9921], ["O", 0.4873, 0.5882, 0.2531], ["Ti", 0.1193, 0.7729, 0.4804], ["Si", 0.8398, 0.74, 0.0227], ["O", 0.3795, 0.9473, 0.6061], ["Si", 0.5227, 0.2544, 0.7663], ["Ti", 0.7547, 0.1389, 0.7185], ["Ti", 0.3451, 0.9792, 0.7475], ["Ti", 0.7302, 0.2816, 0.482], ["O", 0.0538, 0.3128, 0.8644], ["Si", 0.8653, 0.646, 0.7008], ["O", 0.2503, 0.875, 0.7638], ["O", 0.9847, 0.4201, 0.4801], ["Ti", 0.7002, 0.4125, 0.8739], ["Ti", 0.731, 0.9878, 0.3578], ["Si", 0.2956, 0.2264, 0.6624], ["O", 0.7033, 0.5637, 0.2627], ["Ti", 0.8316, 0.5398, 0.1993], ["O", 0.2858, 0.1096, 0.7134], ["O", 0.7949, 0.1778, 0.1368], ["O", 0.4494, 0.1716, 0.3159], ["O", 0.6639, 0.9195, 0.8569], ["O", 0.4772, 0.9057, 0.7937], ["O", 0.9494, 0.6278, 0.8069], ["O", 0.2652, 0.7824, 0.4582], ["O", 0.8429, 0.63, 0.0892], ["O", 0.2977, 0.0245, 0.4158], ["O", 0.1575, 0.7108, 0.8303], ["O", 0.7666, 0.1803, 0.5816], ["O", 0.6451, 0.5454, 0.9045], ["O", 0.2151, 0.2198, 0.2948], ["O", 0.6208, 0.7177, 0.3822], ["O", 0.2819, 0.6774, 0.653], ["Ti", 0.8661, 0.2747, 0.2284], ["O", 0.9069, 0.568, 0.6035], ["O", 0.5793, 0.7233, 0.7993], ["O", 0.6633, 0.9251, 0.2402], ["O", 0.0912, 0.5679, 0.0108], ["O", 0.6541, 0.1103, 0.3852], ["O", 0.1035, 0.7905, 0.6265], ["O", 0.3998, 0.0524, 0.9061], ["O", 0.6816, 0.3258, 0.9822], ["O", 0.2878, 0.5451, 0.166], ["O", 0.485, 0.9028, 0.4283], ["O", 0.7939, 0.0006, 0.7124], ["O", 0.2446, 0.2081, 0.9143], ["O", 0.7226, 0.8981, 0.4725], ["O", 0.6092, 0.7292, 0.1668], ["O", 0.6359, 0.8489, 0.6418], ["Si", 0.5928, 0.8461, 0.7655], ["Si", 0.6805, 0.6469, 0.8381], ["O", 0.3983, 0.396, 0.2612], ["O", 0.7437, 0.6052, 0.73], ["O", 0.5847, 0.2751, 0.1814], ["O", 0.9272, 0.958, 0.5475], ["Si", 0.9812, 0.9803, 0.4309], ["O", 0.78, 0.4033, 0.5498], ["Si", 0.4076, 0.9913, 0.4894], ["Si", 0.1348, 0.3129, 0.2446], ["Ti", 0.2039, 0.1368, 0.4165], ["Si", 0.9059, 0.4398, 0.5811], ["O", 0.475, 0.7136, 0.5399], ["O", 0.337, 0.5664, 0.3932], ["O", 0.7766, 0.833, 0.0909], ["O", 0.1109, 0.6292, 0.4577], ["Si", 0.3748, 0.5245, 0.2721], ["O", 0.3915, 0.2032, 0.0757], ["O", 0.2225, 0.3116, 0.7323], ["Ti", 0.5753, 0.8051, 0.4916], ["Ti", 0.1983, 0.4764, 0.0597], ["O", 0.425, 0.2618, 0.67]]}, "run_times": ["r²SCAN and HSE06 on the channel's crystal in our DFT code (8 atoms): 26 s on 16 vCPUs (Intel Xeon).", "melt, quench and vibrations of the glass with PET-MAD, 6 runs (108 atoms): 1,523 to 1,794 s each on 4 vCPUs (AMD EPYC).", "r²SCAN relaxation of the glass in our DFT code, 6 runs (108 atoms): 120 to 545 s each on 16 vCPUs (AMD EPYC, Intel Xeon).", "levels of the glass in our DFT code, once with HSE06 and twice with dielectric-dependent PBE0, 6 runs (108 atoms): 301 to 599 s each on 16 vCPUs (AMD EPYC, Intel Xeon).", "melt and quench of the insulator on the channel with PET-MAD, 10 runs (224 atoms): 562 to 3,390 s each on 16 vCPUs (AMD EPYC, Intel Xeon).", "r²SCAN relaxation of the stack in our DFT code, 10 runs (224 atoms): 168 to 427 s each on 16 vCPUs (AMD EPYC, Intel Xeon)."]}